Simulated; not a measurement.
{"formula": "C16H12N2S", "space_group": "P-1", "property": "effective masses", "method": {"name": "r²SCAN+rVV10 without spin–orbit coupling or phonons, as the bare bands' conductivity masses, averaged over each edge's carriers at 300 K", "program": "The DFT code and BoltzTraP2 26.3.1"}, "notes": ["A carrier's mass is the harmonic mean over directions.", "The distance to the next band is the least at one k-point, among the states within 0.1 eV of the edge.", "Values are capped at 50 mₑ. A heavier mass is only rough, and the interpolation's noise can make it far too light.", "Coordinates of k are in the reciprocal axes of the conventional cell.", "The remaining notes are on the crystal's structure and ground state.", "In a crystal of molecules, the gap in r²SCAN+rVV10 was typically 35 to 45% narrower than by G₀W₀ in our tests."], "caution": "Some of these results are doubtful; see the notes after them.", "values": {"electron_mass_mₑ": 5.8, "electron_masses_by_direction_mₑ": {"at 16° from [1−1−1]": 3.3, "at 14° from [111]": 5.4, "at 20° from [01−1]": 36}, "electron_density_of_states_mass_mₑ": 5.2, "effective_density_of_conduction_states_at_300_K_per_cm3": 3e+20, "conduction_bottom_at": "zone-boundary point k = (0, 0.5, 0)", "distance_to_the_next_conduction_band_eV": 0.17, "hole_mass_mₑ": 10, "hole_masses_by_direction_mₑ": {"along c": 3.7, "at 16° from the normal to the ac plane": "over 50", "at 21° from [1−10]": "over 50"}, "hole_density_of_states_mass_mₑ": 12, "effective_density_of_valence_states_at_300_K_per_cm3": 9.8e+20, "valence_top_at": "near k = (−0.3, 0.26, 0.02)", "distance_to_the_next_valence_band_eV": 0.14}, "structure": {"cell": {"a": 7.913, "b": 8.825, "c": 10.165, "alpha": 105.06, "beta": 104.01, "gamma": 105.12}, "sites": [["C", "2i", 0.0463, 0.2225, 0.0251], ["C", "2i", 0.0629, 0.351, 0.1449], ["C", "2i", 0.0755, 0.5785, 0.8565], ["C", "2i", 0.1084, 0.8333, 0.0981], ["C", "2i", 0.1971, 0.5798, 0.3778], ["C", "2i", 0.2237, 0.4258, 0.2848], ["C", "2i", 0.2314, 0.6339, 0.9789], ["C", "2i", 0.2262, 0.3019, 0.3675], ["C", "2i", 0.2457, 0.7614, 0.1], ["C", "2i", 0.2445, 0.0787, 0.6247], ["C", "2i", 0.2655, 0.0938, 0.768], ["C", "2i", 0.2619, 0.9416, 0.5322], ["C", "2i", 0.3081, 0.9721, 0.8194], ["C", "2i", 0.3021, 0.8178, 0.5834], ["C", "2i", 0.3295, 0.8359, 0.7286], ["C", "2i", 0.3972, 0.476, 0.2548], ["H", "2i", 0.0894, 0.2566, 0.3778], ["H", "2i", 0.1189, 0.9307, 0.1932], ["H", "2i", 0.1541, 0.1674, 0.0272], ["H", "2i", 0.2156, 0.1753, 0.5858], ["H", "2i", 0.2537, 0.2029, 0.8388], ["H", "2i", 0.2571, 0.1968, 0.3075], ["H", "2i", 0.247, 0.93, 0.4208], ["H", "2i", 0.3273, 0.983, 0.9314], ["H", "2i", 0.3387, 0.5787, 0.9802], ["H", "2i", 0.3323, 0.364, 0.4736], ["H", "2i", 0.3647, 0.7412, 0.7674], ["H", "2i", 0.3658, 0.8043, 0.1964], ["N", "2i", 0.3237, 0.6787, 0.4942], ["N", "2i", 0.47, 0.4894, 0.7756], ["S", "2i", 0.0289, 0.4169, 0.6942]], "relaxed_in": "r²SCAN+rVV10", "starting_structure": "a measured one from the Crystallography Open Database"}, "ground_state": {"method": "r²SCAN+rVV10", "program": "dft", "energy_above_hull_meV_per_atom": 233, "magnetic_order": "none"}, "notes_on_the_results": {"notes": ["Holes, whose edge lies at a point near k = (−0.3, 0.26, 0.02): 3.66 mₑ along c, 81 at 16° from the normal to the ac plane and 310 at 21° from [1−10], with a harmonic mean of 10.4. Their density-of-states mass, with all bands and valleys, is 11.5 mₑ. At the edge's own wavevector, the next band lies 0.34 eV lower. Among the states within 0.1 eV of the edge, that vertical distance falls to about 0.14 eV.", "HSE06 puts the valence top at Γ, so the holes' masses may differ from these.", "The remaining notes are on the crystal's structure and ground state.", "Its volume ends 8% smaller than in the measured structure from which it began. The calculation leaves out thermal and zero-point expansion."], "on_the_method": {"known_error": "We have no test on crystals of molecules or on bands as narrow as its electrons' and holes', whose masses depend strongly on the functional, and whose real carriers often hop as small polarons."}}, "run_times": {"this_property": ["r²SCAN+rVV10 single point with band energies, 5 runs (62 atoms, 18 k-points): from 9 s (bands at 1 k-point) to 69 s (bands at 320 k-points) on 16 vCPUs (Intel Xeon), summing to 3.8 min.", "BoltzTraP2, band interpolation and Boltzmann transport (62 atoms, 4 bands, 309 irreducible k-points): 3 s on 4 vCPUs (Intel Xeon).", "Together these used 60 vCPU-minutes."]}}